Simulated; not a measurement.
{"formula": "ScRu2", "space_group": "P6_3/mmc", "property": "surface energy and work function", "of": {"face": "(1 0 -1 1)", "termination": "half a plane of Ru, with ScRu at 0.38 Å beneath it as cut"}, "method": {"name": "r²SCAN on a slab", "program": "dft", "known_error": "In our r²SCAN tests, work functions were 0.2 eV too low on average and up to 0.7 (37 faces of 16 crystals), and five elements' mean surface energies within 21% of measurement; compounds' are untested."}, "notes": ["The surface stress is rough: in our test on one face of a metal, it went from 0.8 to 1.9 N/m with the mesh and the thickness.", "The cut leaves half of one plane on each side, and a face that ends in a whole plane can have very different values.", "The cut breaks 34.5 Sc–Ru (2.99 to 3.00 Å), 18.3 Ru–Ru (2.63 Å) and 10.1 Sc–Sc (3.13 to 3.17 Å) bonds per nm², for the two new faces together.", "The slab is bare and stoichiometric. A learned potential (PET-OMat) chose its cut and starting positions, from which r²SCAN relaxed it. A reconstruction may have been missed, and no other thickness was tried."], "caution": "Some of these results are doubtful; see the notes after them.", "values": {"surface_energy_J_per_m2": 2.34, "work_function_eV": 3.66, "tensile_surface_stress_averaged_over_directions_N_per_m": 3.7, "outer_atoms_move_out_from_slab_middle_A": {"Ru": -0.25}}, "structure": {"cell": {"a": 5.096, "c": 8.607}, "sites": [["Sc", "4f", "1/3", "2/3", 0.0682], ["Ru", "2a", 0, 0, 0], ["Ru", "6h", 0.828, 0.656, 0.25]], "relaxed_in": "r²SCAN", "starting_structure": "a calculated one from the Materials Project", "slab": {"atoms": 72, "thickness_A": 11.8, "surface_cell": {"a": 5.1, "b": 19.34, "gamma": 90.0}}}, "ground_state": {"method": "r²SCAN", "program": "dft", "energy_above_hull_meV_per_atom": 0, "magnetic_order": "none"}, "notes_on_the_results": {"notes": ["Relaxing moves Ru atoms by up to 1.6 Å, so the values are of a face that has rearranged, and may no longer end as it was cut.", "Another cut of this face gives 2.37 J/m², as the mean of its two sides."]}, "run_times": {"this_property": ["The learned potential PET-OMat, first guess at the structure, which DFT may not use (12 atoms): 9 s on 4 vCPUs (Intel Xeon).", "The learned potential PET-OMat, screening and relaxations of candidate slabs, 4 runs (at most 112 atoms): from 74 s (1 face) to 4.0 min (12 faces) on 16 vCPUs (AMD EPYC), summing to 8.1 min.", "r²SCAN relaxation in a fixed cell, 5 runs (cell with vacuum): from 26 s (24 atoms, 64 k-points, 5 steps) to 3.7 min (72 atoms, 16 k-points, 9 steps) on 16 vCPUs, summing to 10 min.", "r²SCAN single point, 9 runs: from 22 s (24 atoms, 121 k-points, cell with vacuum) to 2.0 min (72 atoms, 33 k-points, cell with vacuum) on 16 vCPUs (AMD EPYC), summing to 10 min.", "r²SCAN single point (12 atoms, 968 k-points): 27 s on 4 vCPUs (AMD EPYC).", "Together these used 7.7 vCPU-hours.", "These runs were for 5 cuts of its faces together."]}}